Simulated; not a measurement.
{"formula": "Ba2YTaO6", "space_group": "I4/m", "property": "point defect", "of": {"defect": "Y on Ba's site"}, "method": {"name": "HSE06 supercell at one k-point, with the atoms held where r²SCAN left them after a search in PBEsol, and corrected for its size", "program": "VASP 6.6.1, with our DFT code for the band gap and the permittivities, and pydefect 0.10.1 for the correction"}, "notes": ["Charges from +1 to −1 were calculated, in a supercell of 60 atoms whose images lie 10.3 Å apart. There, at one mean-value k-point, away from Γ, VASP relaxed twelve defect structures with PBEsol, and then, with r²SCAN, the best at each charge that the defect held. A relaxation stops, often at its first step in the second functional, once it is predicted to gain under 4 meV more in the first or 8 meV in the second, and that gain is counted. One that runs out of steps may have up to 50 meV left. The size correction (after Kumagai and Oba) uses a static permittivity of 34 to 36 by axis.", "Only the nearest neighbours are listed, so longer bonds may be left out.", "In such a compound of Ta, HSE06's gap may be too wide as well as too narrow, and the levels' depths err with it.", "The remaining notes are on the crystal's structure and ground state.", "In a wide-gap oxide of Ti, V, Nb, Ta, Mo or W, the gap in r²SCAN is typically 0 to 15% below the measured edge of absorption, by our tests."], "caution": "Some of these results are doubtful; see the notes after them.", "structure": {"cell": {"a": 5.965, "c": 8.48}, "sites": [["Ba", "4d", 0, 0.5, 0.25], ["Y", "2a", 0, 0, 0], ["Ta", "2b", 0, 0, 0.5], ["O", "4e", 0, 0, 0.2645], ["O", "8h", 0.2394, 0.29, 0]], "relaxed_in": "r²SCAN", "starting_structure": "a calculated one from the Materials Project"}, "values": {"host_band_gap_eV": 5.06, "stable_charges": [1, 0], "further_charges_may_be_stable": true, "transition_levels": [{"charges": "+1/0", "above_valence_band_eV": null, "below_conduction_band_eV": null}]}, "ground_state": {"method": "r²SCAN", "program": "our DFT code", "energy_above_hull_meV_per_atom": 0, "magnetic_order": "none"}, "notes_on_the_results": {"notes": ["VASP then ran HSE06 on four of the defect's structures and on the perfect cell, with the atoms held. Those are the states that were stable in r²SCAN or might become so, and the hybrid hasn't tested any other charge. The valence-band top is the perfect cell's highest level, moved by r²SCAN's step from its k-point to the true top, and the gap of 5.1 eV is HSE06's by our DFT code. These values leave out spin–orbit coupling, which narrows the ground state's gap by 0.07 eV.", "As the Fermi level rises through the gap, the defect's charge goes from +1 to 0. (+1/0) isn't settled: at a charge of 0, the study in r²SCAN, with self-interaction taken out, traps its electron, and the hybrid binds it less than that study does, and by under 0.6 eV if at all, on a structure from that study. It isn't known whether the defect can turn negative.", "Counting from the valence-band top, the study from r²SCAN's energies, in the same gap, has (+1/0) at 4.66 eV. That study's energy at a charge of 0 isn't plain r²SCAN's, whose self-interaction tends to spread a carrier. The trapped electron's energy is taken from its orbital, as calculated in the same structure without that carrier.", "At a charge of +1, it has 6 O at 2.28 to 2.44 Å, where Ba had 12 O at 2.85 to 3.15 Å (of which 6 O are now 3.46 to 3.62 Å away), and lies 0.7 Å off the site.", "With self-interaction taken out, the study in r²SCAN traps an electron 0.41 eV from the conduction-band bottom, at a charge of 0. Methods can differ by half an eV or more on such a carrier, even on one structure.", "At a charge of −1 the extra electrons spread widely from each of the search's usual starting structures that settled in PBEsol, whose conduction band lies too low. So four distorted starting structures were relaxed again at a k-point where that band lies 0.10 eV higher. The lowest structure that kept those electrons localised was relaxed in r²SCAN at the usual k-point, and kept them there too.", "These further numbers aren't settled. A state at a charge of 0 isn't counted, since a carrier is bound less than in r²SCAN with its self-interaction taken out. If it is counted, then by HSE06's own states, at +1, 0 and −1, (+1/0) lies 0.06 eV below the conduction-band bottom.", "No starting structure put a second electron into the first one's distortion, so a state with two may lie lower than any here, which would deepen its level or add one."], "on_the_method": {"known_error": "This sort of defect wasn't checked systematically, but donors' levels deeper than 0.1 eV were 0.3 eV from measured ones on average, and anion vacancies' 0.5 eV."}}, "run_times": {"this_property": ["Our DFT code, HSE06 single point with band energies (10 atoms, 4×4×4 k-mesh, bands at 2 k-points): 33 s on 16 vCPUs (Intel Xeon).", "Our DFT code, r²SCAN single point with band energies (10 atoms, 5×5×5 k-mesh, bands at 4 k-points): 14 s on 4 vCPUs (Intel Xeon).", "Our DFT code, r²SCAN DFPT Γ-point phonons, permittivity and Born charges with their ground state (10 atoms, 4×4×4 k-mesh, further k-points of its own for the field's response): 20 s on 16 vCPUs (AMD EPYC).", "pydefect, finite-size charge corrections, 24 runs: 2 to 4 s each on 4 vCPUs (AMD EPYC), summing to 64 s.", "Its runs, timed or not, include those on the perfect crystal, and the semilocal search for the defect's structures."]}}